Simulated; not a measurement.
{"formula": "Zr2V3Ni", "space_group": "R-3m", "property": "plasma frequency and Fermi velocity", "method": {"name": "r²SCAN", "program": "The DFT code and BoltzTraP2 26.3.1", "known_error": "In our tests on 28 metals, its plasma frequencies missed the measured ones by 13% in the median and were mostly too high, most of all in the magnets Fe and FeSn, at 1.7 and 2.6 times the measured."}, "notes": ["BoltzTraP2 interpolated the bands from 7050 irreducible k-points. The sums over the Fermi surface are at 300 K, without spin–orbit coupling. The plasma frequency is Drude's, unscreened. All electrons are taken to have one mean free path λ, which isn't calculated. Correlations that make electrons heavier are left out.", "These are the figures of the magnetic order that is given, and can change much with that order."], "caution": "The crystal's structure or ground state is in some doubt; see the notes after the results.", "structure": {"cell": {"a": 5.064, "c": 12.911}, "sites": [["Zr", "6c", 0, 0, 0.3733], ["V", "9d", 0.5, 0, 0.5], ["Ni", "3a", 0, 0, 0]], "relaxed_in": "r²SCAN", "starting_structure": "a calculated one from the Alexandria database"}, "values": {"plasma_frequency_eV": 2.66, "rms_fermi_velocity_1e5_m_per_s": 2.1, "resistivity_times_mean_free_path_1e-16_ohm_m2": 15.8, "lowest_plasma_frequency_eV": 2.28, "highest_plasma_frequency_eV": 2.83, "resistivity_times_mean_free_path_along_best_axis_1e-16_ohm_m2": 14.2, "resistivity_times_mean_free_path_along_worst_axis_1e-16_ohm_m2": 20.5}, "ground_state": {"method": "r²SCAN", "program": "dft", "energy_above_hull_meV_per_atom": 35, "magnetic_order": "antiferromagnetic", "kind_of_order_is_decided_in_this_method": false}, "notes_on_the_results": {"notes": ["The plasma frequency is 2.83 eV in the ab plane and 2.28 along c, with a root mean square of 2.66. On their own k-mesh, these sums have 0.98 states per eV and atom at the Fermi level.", "The resistivity times λ is 14.2 × 10⁻¹⁶ Ω m² in the ab plane and 20.5 along c, with a harmonic mean of 15.8.", "The remaining notes are on the crystal's structure and ground state.", "The magnetic order is undecided, since the lowest states are too close to rank with confidence. DFT often gives a metal weak moments that the real one lacks, so this one's may not be real.", "In its magnetic order, a distortion strains the crystal by up to 0.2% and shifts atoms by up to 0.01 Å, which is averaged out in the structure that is given."]}, "run_times": {"this_property": ["r²SCAN single point with band energies, 26 runs (12 atoms, 512 k-points, spin-polarised): from 82 s (bands at 320 k-points) to 2.9 min (bands at 458 k-points) on 16 vCPUs (AMD EPYC), summing to 56 min.", "BoltzTraP2, band interpolation and Boltzmann transport, 4 runs (12 atoms, 24 bands): from 7 s (115 irreducible k-points) to 42 s (2,289 irreducible k-points) on 4 vCPUs (AMD EPYC), summing to 68 s.", "BoltzTraP2, band interpolation and Boltzmann transport (12 atoms, 24 bands, 7,050 irreducible k-points): 2.2 min on 32 vCPUs (AMD EPYC).", "Together these used 16 vCPU-hours."]}}